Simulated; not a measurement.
{"formula": "CaRhAlSi2", "space_group": "I-4m2", "property": "band gap", "method": {"name": "HSE06, without phonons or spin–orbit coupling", "program": "dft", "known_error": "In our tests HSE06 closed several narrow gaps, of up to 0.3 eV, and an optical one of 0.75 eV. A zero can also be false where the real crystal has a lower symmetry."}, "values": {"band_gap_eV": 0.0}, "structure": {"cell": {"a": 3.992, "c": 10.631}, "sites": [["Ca", "2a", 0, 0, 0], ["Rh", "2c", 0, 0.5, 0.25], ["Al", "2d", 0, 0.5, 0.75], ["Si", "4e", 0, 0, 0.3872]], "relaxed_in": "r²SCAN", "starting_structure": "a calculated one from the Alexandria database"}, "ground_state": {"method": "r²SCAN", "program": "dft", "energy_above_hull_meV_per_atom": 0, "band_gap_eV": 0.0, "magnetic_order": "none"}, "run_times": {"this_property": ["HSE06 single point with band energies (5 atoms, 243 k-points, bands at 6 k-points): 13 s on 16 vCPUs (AMD EPYC)."]}}